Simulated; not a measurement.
{"formula": "NiTiTe2", "space_group": "Pmna", "property": "core-level shift in X-ray photoemission", "of": {"line": "Te 3d", "reference": "NiTe₂, in space group 164"}, "method": {"name": "r²SCAN without spin–orbit coupling, with a core electron lifted to the Fermi level on one atom in a supercell of 32 atoms, and the valence electrons relaxed (ΔSCF). Our own script subtracts the reference crystal's result", "program": "VASP 6.6.1", "known_error": "In our tests on 43 lines of metals it missed the measured shifts by 0.3 eV on average, and Pd's and Pt's in intermetallics were about 0.6 too high."}, "notes": ["The sites of Te are numbered as the structure lists them, and a value without a site is the mean over its atoms.", "A positive shift is a higher binding energy than the reference's. The initial-state part is from the level's depth in the ground state, and the screening part is positive where the hole is screened less well than in the reference. Satellites, vibrations and surfaces are left out.", "The level's depth is from the crystal's own cell, and the screening part from two runs of the supercell with the same settings, with the hole and without. There the hole's atom is a species of its own, and the others may have softer PAW files.", "The reference was calculated at its measured structure."], "values": {"binding_energy_from_the_fermi_level_eV": 572.61, "binding_energy_shift_eV": -0.01, "initial_state_part_eV": -0.57, "screening_part_eV": 0.55, "binding_energy_from_the_fermi_level_by_site_eV": {"Te1": 572.36, "Te2": 572.85}, "binding_energy_shift_by_site_eV": {"Te1": -0.26, "Te2": 0.23}, "initial_state_part_by_site_eV": {"Te1": -0.79, "Te2": -0.34}, "screening_part_by_site_eV": {"Te1": 0.54, "Te2": 0.57}, "counted_from": "the Fermi level", "reference_counted_from": "the Fermi level"}, "structure": {"cell": {"a": 7.829, "b": 7.278, "c": 6.374}, "sites": [["Ni", "4h", 0, 0.119, 0.1386], ["Ti", "4e", 0.2849, 0, 0], ["Te", "4g", 0.25, 0.3134, 0.25], ["Te", "4h", 0, 0.2134, 0.7477]], "relaxed_in": "r²SCAN+rVV10", "starting_structure": "a calculated one from the Open Quantum Materials Database"}, "ground_state": {"method": "r²SCAN+rVV10", "program": "our DFT code", "energy_above_hull_meV_per_atom": 0, "magnetic_order": "none"}, "run_times": {"this_property": ["VASP, r²SCAN ground state with its core levels, 2 runs: 87 s (3 atoms, 3,757 k-points) and 14 min (16 atoms, 240 k-points) on 16 vCPUs (AMD EPYC).", "VASP, r²SCAN ΔSCF core-level binding energy from a ground state and a core-hole run, 3 runs: from 9.3 min to 13 min (both of those: 32 atoms, 45 k-points) on 16 vCPUs, summing to 32 min.", "Together these used 13 vCPU-hours.", "Its runs, timed or not, include those on its reference."]}}